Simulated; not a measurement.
{"formula": "Pt2PdIn", "space_group": "P4/mmm", "property": "electron–phonon coupling and superconductivity", "method": {"name": "Harmonic phonons and their coupling to the electrons by linear response in r²SCAN, without spin–orbit coupling, and then the isotropic Eliashberg equations, with an assumed μ* of 0.13, the conventional value (arXiv:cond-mat/9604124), which we take at the phonons' root mean square energy", "program": "dft", "known_error": "In our tests on 39 superconductors it gave 0.3 to 5.5 times the measured transition temperature, and typically 1.3 times, on 20 its λ was typically 1.5 times the value inferred from experiment, and a few metals that hardly superconduct, or don't, got transitions of up to 12 K."}, "notes": ["The mesh of phonons stands for a supercell 12 Å wide. The electrons' smearing of 0.4 eV, with which the phonons were calculated, can hide a weak charge-density wave. For the sums over the Fermi surface, the phonons and their coupling were interpolated onto a much denser mesh.", "Spin fluctuations are left out, and if they are strong here they would lower the transition, or remove it. Spin–orbit coupling is left out, which may matter with Pt.", "A transition temperature of zero means that none was found down to 0.1 K.", "Our own script gets the gap at 0 K, which is Δ and not 2Δ, from the isotropic transition by Mitrović's fit, the coherence length from that gap, and the penetration depth from λ and the plasma energy, as means over directions for a crystal without defects."], "caution": "Some of these results are doubtful; see the notes after them.", "structure": {"cell": {"a": 3.988, "c": 4.052}, "sites": [["Pt", "2e", 0, 0.5, 0.5], ["Pd", "1a", 0, 0, 0], ["In", "1c", 0.5, 0.5, 0]], "relaxed_in": "r²SCAN", "starting_structure": "a calculated one from the Alexandria database"}, "values": {"electron_phonon_coupling_lambda": 0.39, "lambda_by_the_element_that_moves": {"Pt": 0.25, "Pd": 0.07, "In": 0.06}, "three_lowest_branches_share_of_lambda_percent": 55, "most_strongly_coupled_share_of_the_zone_that_gives_half_of_lambda_percent": 42, "superconducting_temperature_K": 0.14, "superconducting_temperature_at_other_mu_star_K": {"0.10": 0.36, "0.16": 0}, "superconducting_temperature_anisotropic_K": 0.22, "superconducting_temperature_by_mcmillans_formula_K": 0.16, "superconducting_temperature_by_allen_and_dynes_formula_K": 0.16, "superconducting_gap_meV": 0.021, "london_penetration_depth_nm": 47, "coherence_length_nm": 2900, "sommerfeld_coefficient_with_phonon_enhancement_mJ_per_K2_per_mol_of_formula_units": 11, "states_of_both_spins_at_fermi_level_per_eV_per_atom": 0.87, "plasma_energy_eV": 5.0, "root_mean_square_fermi_speed_1e6_m_per_s": 0.42, "coupling_weighted_logarithmic_mean_phonon_energy_meV": 10, "coupling_weighted_root_mean_square_phonon_energy_meV": 12, "lambda_times_mean_square_phonon_energy_meV2": 52, "phonon_energy_below_which_half_of_lambda_lies_meV": 10, "highest_phonon_energy_meV": 24}, "ground_state": {"method": "r²SCAN", "program": "dft", "energy_above_hull_meV_per_atom": 5, "magnetic_order": "none"}, "notes_on_the_results": {"notes": ["The anisotropic transition temperature is from equations that let the gap vary over the Fermi surface, and follow the density of states away from the Fermi level. At a quarter of that temperature, the middle 90% of the states at the Fermi level have gaps of 0.019 to 0.046 meV, a spread of 91% of their mean. With a transition under 1 K, that spread is unsure, and isn't among the values.", "With an eighth of the points on the mesh for the Fermi surface, λ comes out within 1%, and the transition within 0.1 K. The full mesh's density of states is within 3% of the converged one. The phonons' own mesh wasn't refined. The phonons were calculated directly at none of the wavevectors that would double the primitive cell, so an instability there could be missed."]}, "run_times": {"this_property": ["r²SCAN single point (4 atoms, 128 k-points): 16 s on 4 vCPUs (Intel Xeon).", "r²SCAN relaxation (4 atoms, 588 k-points, 2 steps): 21 s on 4 vCPUs (Intel Xeon).", "r²SCAN relaxation (4 atoms, 3,168 k-points, 2 steps): 7 s on 16 vCPUs (Intel Xeon).", "r²SCAN DFPT electron–phonon coupling with its ground state, Boltzmann resistivity and Eliashberg equations (4 atoms, 9×9×9 k-mesh, 3×3×3 q-mesh, 22×22×22 fine k- and q-mesh): 4.5 min on 60 vCPUs (Intel Xeon).", "Together these used 4.6 vCPU-hours."]}}